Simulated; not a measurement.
{"material": "amorphous Hf₀.₉Zn₀.₁O₁.₃₈N₀.₃₅ on GaN", "family": "amorphous insulators on GaN and silicon carbide", "design": {"channel": "GaN", "host": "Hf", "guest": "Zn", "share": 0.1, "nitrogen": 0.2}, "what": "one periodic stack of amorphous Hf₀.₉Zn₀.₁O₁.₃₈N₀.₃₅ and GaN(0001), with two interfaces", "formula": "Ga120Hf36Zn4H18N136O61", "method": "Quenched from the melt with the learned potential PET-MAD, and partly relaxed in r²SCAN with the channel's inner planes held. The barriers use this stack's line-up, HSE06 edges for the channel, and dielectric-dependent PBE0 edges for the vibrating glass. The channel is two mirrored halves, whose backs are capped with hydrogen and face each other across a gap.", "check_against_measurements": {"summary": "Barriers for holes were compared with 18 photoemission values from three groups, mostly of simple oxides on GaN. A change of insulator within one group's values was 0.63 eV off, against 1.03 eV for predicting no change, but among the metal oxides alone it was hardly better than predicting no change. Barriers for electrons failed the same check (1.6 eV off, no better than no change), and oxynitrides, the interface's own dipole and the other properties are unchecked.", "properties": {"barrier for holes": {"bar": "missed, with an error in a change of 0.63 eV, where 0.5 was allowed and predicting no change gives 1.03", "least_change_taken_as_resolved": "0.65 eV"}}, "failed": {"barrier for electrons": "an error in a change of 1.63 eV, against a bar of 0.50 and 1.60 for predicting no change"}}, "known_limit": "Against 12 measured cases on GaN and SiC, ten of this method's conduction edges were within about 0.8 eV, as often high as low. MgO's was about 3 eV too low, and that of an oxide of Al and Ti 1.5 eV too high. So a change in the barrier for electrons between insulators was no better than predicting none.", "caveats": ["By our own rule, a cell is partly crystallised if its cations' strongest Bragg peak is over half a perfect crystal's. Glassy ones have 0.15 to 0.4 of it, and some lie between.", "The hybrid's gaps of these glasses can miss those of real films by about 2 eV either way. Silica's is 9.9 eV against a measured 8.9 (Afanas'ev and Stesmans, 2000), and MgO's barriers on GaN are 2.3 eV for holes and 0.1 for electrons, against a measured 1.2 and 2.8 (Supardan and colleagues, 2019)."], "against_photoemission": "This very pair wasn't compared. In the check's HfO₂ on GaN, the barrier for holes is 0.31 eV above the median of 2 series of measurements (whose values span 1.3 eV). Nitrogen moves the valence edge, and this design may miss by another amount.", "quench_ps": 13.8, "partly_crystallised": false, "strongest_bragg_peak_of_the_cations": 0.409, "barriers_ev": {"electrons": 1.313, "holes": 0.241}, "r2scan_gap_at_one_k_point_ev": 2.286, "largest_force_left_ev_angstrom": 0.134, "structure_from_learned_potential": {"lattice_angstrom": [[9.567, 5.524, 0.0], [-9.567, 5.524, 0.0], [0.0, 0.0, 44.453]], "sites_fractional": [["Ga", 0.9975, 0.4965, 0.6324], ["Ga", 0.163, 0.8256, 0.6331], ["Ga", 0.0001, 0.0011, 0.6313], ["Ga", 0.1672, 0.33, 0.6323], ["Ga", 0.3292, 0.6632, 0.6338], ["Ga", 0.33, 0.1638, 0.6287], ["Ga", 0.5, 0.5029, 0.6278], ["Ga", 0.6626, 0.8331, 0.6325], ["Ga", 0.4951, 0.9954, 0.6294], ["Ga", 0.6626, 0.3315, 0.6308], ["Ga", 0.8305, 0.6646, 0.6323], ["Ga", 0.8294, 0.1669, 0.6281], ["N", 0.1646, 0.6623, 0.6171], ["N", 0.3266, 0.9934, 0.6165], ["N", 0.1631, 0.1647, 0.6162], ["N", 0.3294, 0.4984, 0.6168], ["N", 0.4962, 0.8281, 0.617], ["N", 0.4983, 0.3329, 0.6161], ["N", 0.6689, 0.6716, 0.6166], ["N", 0.8312, 0.9977, 0.6174], ["N", 0.6609, 0.1655, 0.6159], ["N", 0.8304, 0.4982, 0.6172], ["N", 0.9983, 0.8326, 0.6185], ["N", 0.0016, 0.3313, 0.6169], ["Ga", 0.1668, 0.6663, 0.5734], ["Ga", 0.3318, 0.9981, 0.5727], ["Ga", 0.1657, 0.1668, 0.5724], ["Ga", 0.3319, 0.5002, 0.5729], ["Ga", 0.4992, 0.8316, 0.573], ["Ga", 0.5002, 0.3332, 0.5722], ["Ga", 0.6681, 0.6685, 0.5726], ["Ga", 0.833, 0.9989, 0.5728], ["Ga", 0.6655, 0.1668, 0.5721], ["Ga", 0.8335, 0.5001, 0.5731], ["Ga", 0.0003, 0.8331, 0.5736], ["Ga", 0.0014, 0.3341, 0.5729], ["N", 0.0, 0.5, 0.5584], ["N", 0.1667, 0.8333, 0.5584], ["N", 0.0, 0.0, 0.5584], ["N", 0.1667, 0.3333, 0.5584], ["N", 0.3333, 0.6667, 0.5584], ["N", 0.3333, 0.1667, 0.5584], ["N", 0.5, 0.5, 0.5584], ["N", 0.6667, 0.8333, 0.5584], ["N", 0.5, 0.0, 0.5584], ["N", 0.6667, 0.3333, 0.5584], ["N", 0.8333, 0.6667, 0.5584], ["N", 0.8333, 0.1667, 0.5584], ["Ga", 0.0, 0.5, 0.5143], ["Ga", 0.1667, 0.8333, 0.5143], ["Ga", 0.0, 0.0, 0.5143], ["Ga", 0.1667, 0.3333, 0.5143], ["Ga", 0.3333, 0.6667, 0.5143], ["Ga", 0.3333, 0.1667, 0.5143], ["Ga", 0.5, 0.5, 0.5143], ["Ga", 0.6667, 0.8333, 0.5143], ["Ga", 0.5, 0.0, 0.5143], ["Ga", 0.6667, 0.3333, 0.5143], ["Ga", 0.8333, 0.6667, 0.5143], ["Ga", 0.8333, 0.1667, 0.5143], ["N", 0.1667, 0.6667, 0.4999], ["N", 0.3333, 1.0, 0.4999], ["N", 0.1667, 0.1667, 0.4999], ["N", 0.3333, 0.5, 0.4999], ["N", 0.5, 0.8333, 0.4999], ["N", 0.5, 0.3333, 0.4999], ["N", 0.6667, 0.6667, 0.4999], ["N", 0.8333, 1.0, 0.4999], ["N", 0.6667, 0.1667, 0.4999], ["N", 0.8333, 0.5, 0.4999], ["N", 0.0, 0.8333, 0.4999], ["N", 1.0, 0.3333, 0.4999], ["Ga", 0.1667, 0.6667, 0.4559], ["Ga", 0.3333, 1.0, 0.4559], ["Ga", 0.1667, 0.1667, 0.4559], ["Ga", 0.3333, 0.5, 0.4559], ["Ga", 0.5, 0.8333, 0.4559], ["Ga", 0.5, 0.3333, 0.4559], ["Ga", 0.6667, 0.6667, 0.4559], ["Ga", 0.8333, 1.0, 0.4559], ["Ga", 0.6667, 0.1667, 0.4559], ["Ga", 0.8333, 0.5, 0.4559], ["Ga", 0.0, 0.8333, 0.4559], ["Ga", 1.0, 0.3333, 0.4559], ["N", 0.0, 0.5, 0.4415], ["N", 0.1667, 0.8333, 0.4415], ["N", 0.0, 0.0, 0.4415], ["N", 0.1667, 0.3333, 0.4415], ["N", 0.3333, 0.6667, 0.4415], ["N", 0.3333, 0.1667, 0.4415], ["N", 0.5, 0.5, 0.4415], ["N", 0.6667, 0.8333, 0.4415], ["N", 0.5, 0.0, 0.4415], ["N", 0.6667, 0.3333, 0.4415], ["N", 0.8333, 0.6667, 0.4415], ["N", 0.8333, 0.1667, 0.4415], ["Ga", 0.0, 0.5, 0.3975], ["Ga", 0.1667, 0.8333, 0.3975], ["Ga", 0.0, 0.0, 0.3975], ["Ga", 0.1667, 0.3333, 0.3975], ["Ga", 0.3333, 0.6667, 0.3975], ["Ga", 0.3333, 0.1667, 0.3975], ["Ga", 0.5, 0.5, 0.3975], ["Ga", 0.6667, 0.8333, 0.3975], ["Ga", 0.5, 0.0, 0.3975], ["Ga", 0.6667, 0.3333, 0.3975], ["Ga", 0.8333, 0.6667, 0.3975], ["Ga", 0.8333, 0.1667, 0.3975], ["N", 0.1667, 0.6667, 0.3831], ["N", 0.3333, 1.0, 0.3831], ["N", 0.1667, 0.1667, 0.3831], ["N", 0.3333, 0.5, 0.3831], ["N", 0.5, 0.8333, 0.3831], ["N", 0.5, 0.3333, 0.3831], ["N", 0.6667, 0.6667, 0.3831], ["N", 0.8333, 1.0, 0.3831], ["N", 0.6667, 0.1667, 0.3831], ["N", 0.8333, 0.5, 0.3831], ["N", 0.0, 0.8333, 0.3831], ["N", 1.0, 0.3333, 0.3831], ["H", 0.3333, 1.0, 0.3601], ["H", 0.1667, 0.1667, 0.3601], ["H", 0.3333, 0.5, 0.3601], ["H", 0.5, 0.8333, 0.3601], ["H", 0.6667, 0.6667, 0.3601], ["H", 0.6667, 0.1667, 0.3601], ["H", 0.8333, 0.5, 0.3601], ["H", 0.0, 0.8333, 0.3601], ["H", 1.0, 0.3333, 0.3601], ["Ga", 0.0006, 0.4961, 0.9996], ["Ga", 0.1599, 0.8291, 0.0006], ["Ga", 0.9989, 0.9949, 0.0013], ["Ga", 0.1681, 0.3324, 0.9983], ["Ga", 0.3345, 0.6694, 0.0017], ["Ga", 0.3364, 0.1666, 0.0008], ["Ga", 0.5014, 0.5025, 0.0033], ["Ga", 0.6651, 0.8369, 0.9978], ["Ga", 0.5011, 0.0024, 0.9988], ["Ga", 0.6681, 0.3343, 0.003], ["Ga", 0.8278, 0.6611, 0.0001], ["Ga", 0.8349, 0.1699, 0.9995], ["N", 0.1669, 0.6662, 0.0148], ["N", 0.3317, 0.996, 0.0135], ["N", 0.1662, 0.1644, 0.0142], ["N", 0.3318, 0.5005, 0.0145], ["N", 0.5008, 0.8364, 0.014], ["N", 0.5007, 0.3342, 0.0156], ["N", 0.6675, 0.6728, 0.0145], ["N", 0.8333, 0.0011, 0.013], ["N", 0.6668, 0.166, 0.0145], ["N", 0.8358, 0.5001, 0.0149], ["N", 0.9942, 0.8278, 0.0151], ["N", 0.002, 0.33, 0.0147], ["Ga", 0.1665, 0.6665, 0.0586], ["Ga", 0.3334, 0.9991, 0.0581], ["Ga", 0.1665, 0.1668, 0.0582], ["Ga", 0.3321, 0.4997, 0.0587], ["Ga", 0.5007, 0.8342, 0.0582], ["Ga", 0.4998, 0.3331, 0.0593], ["Ga", 0.6678, 0.6687, 0.0585], ["Ga", 0.833, 0.0001, 0.0578], ["Ga", 0.6669, 0.1659, 0.0586], ["Ga", 0.8347, 0.5007, 0.0587], ["Ga", 0.9993, 0.8325, 0.0588], ["Ga", 0.0005, 0.3328, 0.0583], ["N", 0.0, 0.5, 0.0728], ["N", 0.1667, 0.8333, 0.0728], ["N", 0.0, 0.0, 0.0728], ["N", 0.1667, 0.3333, 0.0728], ["N", 0.3333, 0.6667, 0.0728], ["N", 0.3333, 0.1667, 0.0728], ["N", 0.5, 0.5, 0.0728], ["N", 0.6667, 0.8333, 0.0728], ["N", 0.5, 0.0, 0.0728], ["N", 0.6667, 0.3333, 0.0728], ["N", 0.8333, 0.6667, 0.0728], ["N", 0.8333, 0.1667, 0.0728], ["Ga", 0.0, 0.5, 0.1168], ["Ga", 0.1667, 0.8333, 0.1168], ["Ga", 0.0, 0.0, 0.1168], ["Ga", 0.1667, 0.3333, 0.1168], ["Ga", 0.3333, 0.6667, 0.1168], ["Ga", 0.3333, 0.1667, 0.1168], ["Ga", 0.5, 0.5, 0.1168], ["Ga", 0.6667, 0.8333, 0.1168], ["Ga", 0.5, 0.0, 0.1168], ["Ga", 0.6667, 0.3333, 0.1168], ["Ga", 0.8333, 0.6667, 0.1168], ["Ga", 0.8333, 0.1667, 0.1168], ["N", 0.1667, 0.6667, 0.1313], ["N", 0.3333, 1.0, 0.1313], ["N", 0.1667, 0.1667, 0.1313], ["N", 0.3333, 0.5, 0.1313], ["N", 0.5, 0.8333, 0.1313], ["N", 0.5, 0.3333, 0.1313], ["N", 0.6667, 0.6667, 0.1313], ["N", 0.8333, 1.0, 0.1313], ["N", 0.6667, 0.1667, 0.1313], ["N", 0.8333, 0.5, 0.1313], ["N", 0.0, 0.8333, 0.1313], ["N", 1.0, 0.3333, 0.1313], ["Ga", 0.1667, 0.6667, 0.1753], ["Ga", 0.3333, 1.0, 0.1753], ["Ga", 0.1667, 0.1667, 0.1753], ["Ga", 0.3333, 0.5, 0.1753], ["Ga", 0.5, 0.8333, 0.1753], ["Ga", 0.5, 0.3333, 0.1753], ["Ga", 0.6667, 0.6667, 0.1753], ["Ga", 0.8333, 1.0, 0.1753], ["Ga", 0.6667, 0.1667, 0.1753], ["Ga", 0.8333, 0.5, 0.1753], ["Ga", 0.0, 0.8333, 0.1753], ["Ga", 1.0, 0.3333, 0.1753], ["N", 0.0, 0.5, 0.1897], ["N", 0.1667, 0.8333, 0.1897], ["N", 0.0, 0.0, 0.1897], ["N", 0.1667, 0.3333, 0.1897], ["N", 0.3333, 0.6667, 0.1897], ["N", 0.3333, 0.1667, 0.1897], ["N", 0.5, 0.5, 0.1897], ["N", 0.6667, 0.8333, 0.1897], ["N", 0.5, 0.0, 0.1897], ["N", 0.6667, 0.3333, 0.1897], ["N", 0.8333, 0.6667, 0.1897], ["N", 0.8333, 0.1667, 0.1897], ["Ga", 0.0, 0.5, 0.2337], ["Ga", 0.1667, 0.8333, 0.2337], ["Ga", 0.0, 0.0, 0.2337], ["Ga", 0.1667, 0.3333, 0.2337], ["Ga", 0.3333, 0.6667, 0.2337], ["Ga", 0.3333, 0.1667, 0.2337], ["Ga", 0.5, 0.5, 0.2337], ["Ga", 0.6667, 0.8333, 0.2337], ["Ga", 0.5, 0.0, 0.2337], ["Ga", 0.6667, 0.3333, 0.2337], ["Ga", 0.8333, 0.6667, 0.2337], ["Ga", 0.8333, 0.1667, 0.2337], ["N", 0.1667, 0.6667, 0.2481], ["N", 0.3333, 1.0, 0.2481], ["N", 0.1667, 0.1667, 0.2481], ["N", 0.3333, 0.5, 0.2481], ["N", 0.5, 0.8333, 0.2481], ["N", 0.5, 0.3333, 0.2481], ["N", 0.6667, 0.6667, 0.2481], ["N", 0.8333, 1.0, 0.2481], ["N", 0.6667, 0.1667, 0.2481], ["N", 0.8333, 0.5, 0.2481], ["N", 0.0, 0.8333, 0.2481], ["N", 1.0, 0.3333, 0.2481], ["H", 0.3333, 1.0, 0.271], ["H", 0.1667, 0.1667, 0.271], ["H", 0.3333, 0.5, 0.271], ["H", 0.5, 0.8333, 0.271], ["H", 0.6667, 0.6667, 0.271], ["H", 0.6667, 0.1667, 0.271], ["H", 0.8333, 0.5, 0.271], ["H", 0.0, 0.8333, 0.271], ["H", 1.0, 0.3333, 0.271], ["O", 0.8142, 0.6589, 0.6744], ["N", 0.7165, 0.3717, 0.8446], ["Hf", 0.8706, 0.5536, 0.7522], ["O", 0.5772, 0.2706, 0.9045], ["Hf", 0.9484, 0.7726, 0.929], ["O", 0.7108, 0.3874, 0.7284], ["O", 0.5305, 0.3517, 0.7885], ["Hf", 0.1276, 0.5911, 0.8158], ["O", 0.6639, 0.8666, 0.6755], ["O", 0.8349, 0.8744, 0.7991], ["Hf", 0.1778, 0.1457, 0.9384], ["N", 0.5146, 0.5341, 0.8532], ["O", 0.3162, 0.8163, 0.9078], ["O", 0.3086, 0.8151, 0.7231], ["Hf", 0.6723, 0.7088, 0.8775], ["O", 0.18, 0.4443, 0.79], ["O", 0.9395, 0.4989, 0.7896], ["O", 0.3034, 0.7028, 0.8433], ["N", 0.0261, 0.4848, 0.9589], ["Hf", 0.2683, 0.0594, 0.8182], ["Hf", 0.053, 0.3281, 0.7503], ["O", 0.2093, 0.1982, 0.8106], ["O", 0.1903, 0.5063, 0.9117], ["Zn", 0.3882, 0.5985, 0.8469], ["Hf", 0.7381, 0.0756, 0.7563], ["O", 0.6161, 0.9259, 0.7901], ["Hf", 0.9562, 0.7868, 0.8184], ["O", 0.51, 0.5138, 0.9616], ["O", 0.4393, 0.4169, 0.9105], ["Hf", 0.2034, 0.1393, 0.7051], ["O", 0.9837, 0.1384, 0.9153], ["O", 0.7976, 0.6354, 0.9583], ["O", 0.6595, 0.8506, 0.8531], ["N", 0.2887, 0.7313, 0.7851], ["Hf", 0.3654, 0.6146, 0.7669], ["O", 0.8331, 0.1878, 0.9566], ["O", 0.1137, 0.7882, 0.9599], ["Hf", 0.3457, 0.4855, 0.6962], ["O", 0.1178, 0.8874, 0.7886], ["N", 0.9872, 0.4774, 0.6742], ["Hf", 0.5177, 0.2159, 0.7596], ["O", 0.1309, 0.7823, 0.674], ["O", 0.2273, 0.3924, 0.8535], ["N", 0.0953, 0.9416, 0.8477], ["Hf", 0.0145, 0.336, 0.93], ["O", 0.0893, 0.9502, 0.7235], ["Hf", 0.3584, 0.5165, 0.9343], ["N", 0.1888, 0.3288, 0.9552], ["O", 0.7814, 0.9265, 0.7368], ["Hf", 0.7, 0.7465, 0.7626], ["O", 0.5112, 0.7173, 0.7338], ["Hf", 0.0184, 0.0188, 0.8808], ["Zn", 0.9805, 0.7985, 0.6953], ["Hf", 0.7743, 0.9917, 0.823], ["O", 0.6067, 0.0417, 0.8998], ["O", 0.9948, 0.3979, 0.8376], ["O", 0.5158, 0.5281, 0.669], ["Hf", 0.6766, 0.1957, 0.9317], ["O", 0.66, 0.8695, 0.9565], ["O", 0.0276, 0.6644, 0.9048], ["Hf", 0.562, 0.1664, 0.8631], ["O", 0.6776, 0.1131, 0.8346], ["N", 0.849, 0.8535, 0.9027], ["O", 0.6536, 0.3279, 0.6742], ["Hf", 0.6198, 0.4535, 0.9336], ["N", 0.396, 0.0346, 0.7852], ["O", 0.9753, 0.4552, 0.7323], ["N", 0.5305, 0.6188, 0.79], ["O", 0.5123, 0.6948, 0.9082], ["Hf", 0.1614, 0.6589, 0.9365], ["O", 0.3379, 0.1653, 0.9598], ["Hf", 0.6427, 0.4971, 0.6982], ["O", 0.2138, 0.1841, 0.894], ["Zn", 0.8335, 0.9735, 0.9359], ["O", 0.5879, 0.0291, 0.7264], ["O", 0.7843, 0.6705, 0.8453], ["O", 0.6964, 0.2256, 0.7741], ["O", 0.8583, 0.3496, 0.904], ["O", 0.3516, 0.6865, 0.9576], ["Hf", 0.0879, 0.2732, 0.821], ["O", 0.0421, 0.7072, 0.7337], ["Hf", 0.6155, 0.5193, 0.8147], ["O", 0.2296, 0.5143, 0.7305], ["Hf", 0.5038, 0.8651, 0.9257], ["N", 0.0343, 0.6701, 0.844], ["O", 0.3251, 0.1545, 0.6695], ["Hf", 0.3636, 0.3399, 0.8685], ["N", 0.3712, 0.9744, 0.8483], ["Hf", 0.8332, 0.3256, 0.6976], ["O", 0.1254, 0.9339, 0.9074], ["O", 0.0024, 0.9732, 0.9588], ["Hf", 0.4305, 0.8942, 0.8102], ["Hf", 0.8114, 0.3089, 0.8124], ["O", 0.9521, 0.1041, 0.8482], ["O", 0.5256, 0.0208, 0.9566], ["Hf", 0.1908, 0.8368, 0.8726], ["Hf", 0.2298, 0.9128, 0.7485], ["O", 0.1602, 0.2447, 0.7354], ["O", 0.4609, 0.4246, 0.7205], ["N", 0.3289, 0.6568, 0.6774], ["N", 0.8841, 0.1941, 0.724], ["Zn", 0.4615, 0.1229, 0.6909], ["O", 0.6624, 0.3341, 0.9607], ["N", 0.3602, 0.1161, 0.7282], ["O", 0.7554, 0.5696, 0.901], ["N", 0.9122, 0.1916, 0.7903], ["Hf", 0.8694, 0.5054, 0.873], ["Hf", 0.4827, 0.8445, 0.7009], ["O", 0.7503, 0.6415, 0.7318], ["O", 0.812, 0.1635, 0.6696], ["O", 0.7975, 0.6325, 0.7869], ["O", 0.4817, 0.9837, 0.6706], ["Hf", 0.8393, 0.0243, 0.6949], ["Hf", 0.1392, 0.6315, 0.7011], ["O", 0.001, 0.0192, 0.6751], ["O", 0.4254, 0.2268, 0.8461], ["O", 0.2025, 0.3216, 0.6743]]}, "structure_after_r2scan": {"lattice_angstrom": [[9.567, 5.524, 0.0], [-9.567, 5.524, 0.0], [0.0, 0.0, 44.453]], "sites_fractional": [["Ga", 0.9995, 0.4965, 0.6324], ["Ga", 0.1648, 0.8258, 0.6329], ["Ga", 0.0019, 0.0012, 0.6314], ["Ga", 0.1697, 0.3305, 0.6315], ["Ga", 0.3318, 0.663, 0.634], ["Ga", 0.3312, 0.1635, 0.6287], ["Ga", 0.501, 0.5025, 0.6283], ["Ga", 0.6648, 0.8338, 0.6323], ["Ga", 0.4967, 0.9957, 0.6291], ["Ga", 0.6643, 0.3321, 0.631], ["Ga", 0.8325, 0.6654, 0.6325], ["Ga", 0.8313, 0.167, 0.6284], ["N", 0.1667, 0.6626, 0.6171], ["N", 0.3282, 0.9936, 0.6162], ["N", 0.1646, 0.164, 0.6159], ["N", 0.3321, 0.4991, 0.6164], ["N", 0.4986, 0.8287, 0.6169], ["N", 0.4996, 0.333, 0.6162], ["N", 0.6702, 0.6714, 0.6168], ["N", 0.8332, 0.9982, 0.6173], ["N", 0.6632, 0.1662, 0.616], ["N", 0.832, 0.499, 0.6173], ["N", 0.9999, 0.8328, 0.6184], ["N", 0.0028, 0.3312, 0.6167], ["Ga", 0.1672, 0.6663, 0.5736], ["Ga", 0.3318, 0.9981, 0.5727], ["Ga", 0.1659, 0.1666, 0.5724], ["Ga", 0.3324, 0.5005, 0.5729], ["Ga", 0.4994, 0.8316, 0.5731], ["Ga", 0.5004, 0.3334, 0.5724], ["Ga", 0.6682, 0.6683, 0.5729], ["Ga", 0.8332, 0.999, 0.573], ["Ga", 0.6658, 0.1669, 0.5723], ["Ga", 0.8336, 0.5002, 0.5733], ["Ga", 0.0004, 0.8332, 0.5737], ["Ga", 0.0014, 0.3341, 0.5729], ["N", 0.0, 0.5, 0.5584], ["N", 0.1667, 0.8333, 0.5584], ["N", 0.0, 0.0, 0.5584], ["N", 0.1667, 0.3333, 0.5584], ["N", 0.3333, 0.6667, 0.5584], ["N", 0.3333, 0.1667, 0.5584], ["N", 0.5, 0.5, 0.5584], ["N", 0.6667, 0.8333, 0.5584], ["N", 0.5, 0.0, 0.5584], ["N", 0.6667, 0.3333, 0.5584], ["N", 0.8333, 0.6667, 0.5584], ["N", 0.8333, 0.1667, 0.5584], ["Ga", 0.0, 0.5, 0.5143], ["Ga", 0.1667, 0.8333, 0.5143], ["Ga", 0.0, 0.0, 0.5143], ["Ga", 0.1667, 0.3333, 0.5143], ["Ga", 0.3333, 0.6667, 0.5143], ["Ga", 0.3333, 0.1667, 0.5143], ["Ga", 0.5, 0.5, 0.5143], ["Ga", 0.6667, 0.8333, 0.5143], ["Ga", 0.5, 0.0, 0.5143], ["Ga", 0.6667, 0.3333, 0.5143], ["Ga", 0.8333, 0.6667, 0.5143], ["Ga", 0.8333, 0.1667, 0.5143], ["N", 0.1667, 0.6667, 0.4999], ["N", 0.3333, 1.0, 0.4999], ["N", 0.1667, 0.1667, 0.4999], ["N", 0.3333, 0.5, 0.4999], ["N", 0.5, 0.8333, 0.4999], ["N", 0.5, 0.3333, 0.4999], ["N", 0.6667, 0.6667, 0.4999], ["N", 0.8333, 1.0, 0.4999], ["N", 0.6667, 0.1667, 0.4999], ["N", 0.8333, 0.5, 0.4999], ["N", 0.0, 0.8333, 0.4999], ["N", 1.0, 0.3333, 0.4999], ["Ga", 0.1667, 0.6667, 0.4559], ["Ga", 0.3333, 1.0, 0.4559], ["Ga", 0.1667, 0.1667, 0.4559], ["Ga", 0.3333, 0.5, 0.4559], ["Ga", 0.5, 0.8333, 0.4559], ["Ga", 0.5, 0.3333, 0.4559], ["Ga", 0.6667, 0.6667, 0.4559], ["Ga", 0.8333, 1.0, 0.4559], ["Ga", 0.6667, 0.1667, 0.4559], ["Ga", 0.8333, 0.5, 0.4559], ["Ga", 0.0, 0.8333, 0.4559], ["Ga", 1.0, 0.3333, 0.4559], ["N", 0.0, 0.5, 0.4415], ["N", 0.1667, 0.8333, 0.4415], ["N", 0.0, 0.0, 0.4415], ["N", 0.1667, 0.3333, 0.4415], ["N", 0.3333, 0.6667, 0.4415], ["N", 0.3333, 0.1667, 0.4415], ["N", 0.5, 0.5, 0.4415], ["N", 0.6667, 0.8333, 0.4415], ["N", 0.5, 0.0, 0.4415], ["N", 0.6667, 0.3333, 0.4415], ["N", 0.8333, 0.6667, 0.4415], ["N", 0.8333, 0.1667, 0.4415], ["Ga", 0.0, 0.5, 0.3975], ["Ga", 0.1667, 0.8333, 0.3975], ["Ga", 0.0, 0.0, 0.3975], ["Ga", 0.1667, 0.3333, 0.3975], ["Ga", 0.3333, 0.6667, 0.3975], ["Ga", 0.3333, 0.1667, 0.3975], ["Ga", 0.5, 0.5, 0.3975], ["Ga", 0.6667, 0.8333, 0.3975], ["Ga", 0.5, 0.0, 0.3975], ["Ga", 0.6667, 0.3333, 0.3975], ["Ga", 0.8333, 0.6667, 0.3975], ["Ga", 0.8333, 0.1667, 0.3975], ["N", 0.1667, 0.6667, 0.3831], ["N", 0.3333, 1.0, 0.3831], ["N", 0.1667, 0.1667, 0.3831], ["N", 0.3333, 0.5, 0.3831], ["N", 0.5, 0.8333, 0.3831], ["N", 0.5, 0.3333, 0.3831], ["N", 0.6667, 0.6667, 0.3831], ["N", 0.8333, 1.0, 0.3831], ["N", 0.6667, 0.1667, 0.3831], ["N", 0.8333, 0.5, 0.3831], ["N", 0.0, 0.8333, 0.3831], ["N", 1.0, 0.3333, 0.3831], ["H", 0.3333, 1.0, 0.3601], ["H", 0.1667, 0.1667, 0.3601], ["H", 0.3333, 0.5, 0.3601], ["H", 0.5, 0.8333, 0.3601], ["H", 0.6667, 0.6667, 0.3601], ["H", 0.6667, 0.1667, 0.3601], ["H", 0.8333, 0.5, 0.3601], ["H", 0.0, 0.8333, 0.3601], ["H", 1.0, 0.3333, 0.3601], ["Ga", 0.0015, 0.4985, 0.9991], ["Ga", 0.1613, 0.8315, 0.0005], ["Ga", 0.0002, 0.9975, 0.0013], ["Ga", 0.1695, 0.3347, 0.9979], ["Ga", 0.3353, 0.6722, 0.0014], ["Ga", 0.3379, 0.1691, 0.0004], ["Ga", 0.5021, 0.5051, 0.0032], ["Ga", 0.6664, 0.8394, 0.9976], ["Ga", 0.5026, 0.0046, 0.9985], ["Ga", 0.6688, 0.3363, 0.0026], ["Ga", 0.829, 0.6637, 0.0005], ["Ga", 0.8356, 0.1718, 0.9991], ["N", 0.1679, 0.6685, 0.0148], ["N", 0.3331, 0.9986, 0.0134], ["N", 0.1679, 0.1667, 0.0141], ["N", 0.3327, 0.5033, 0.0144], ["N", 0.5019, 0.8385, 0.014], ["N", 0.5017, 0.3366, 0.0155], ["N", 0.6684, 0.675, 0.0148], ["N", 0.8345, 0.0033, 0.0132], ["N", 0.668, 0.1683, 0.0145], ["N", 0.8362, 0.5018, 0.0149], ["N", 0.9958, 0.8304, 0.0152], ["N", 0.003, 0.3321, 0.0145], ["Ga", 0.1665, 0.6666, 0.0584], ["Ga", 0.3335, 0.9994, 0.0578], ["Ga", 0.1668, 0.1673, 0.0581], ["Ga", 0.332, 0.4999, 0.0585], ["Ga", 0.5008, 0.8344, 0.058], ["Ga", 0.4999, 0.3333, 0.0591], ["Ga", 0.6677, 0.6691, 0.0585], ["Ga", 0.8331, 0.0005, 0.0577], ["Ga", 0.667, 0.1663, 0.0584], ["Ga", 0.8346, 0.5007, 0.0586], ["Ga", 0.9994, 0.8327, 0.0587], ["Ga", 0.0006, 0.333, 0.0579], ["N", 0.0, 0.5, 0.0728], ["N", 0.1667, 0.8333, 0.0728], ["N", 0.0, 0.0, 0.0728], ["N", 0.1667, 0.3333, 0.0728], ["N", 0.3333, 0.6667, 0.0728], ["N", 0.3333, 0.1667, 0.0728], ["N", 0.5, 0.5, 0.0728], ["N", 0.6667, 0.8333, 0.0728], ["N", 0.5, 0.0, 0.0728], ["N", 0.6667, 0.3333, 0.0728], ["N", 0.8333, 0.6667, 0.0728], ["N", 0.8333, 0.1667, 0.0728], ["Ga", 0.0, 0.5, 0.1168], ["Ga", 0.1667, 0.8333, 0.1168], ["Ga", 0.0, 0.0, 0.1168], ["Ga", 0.1667, 0.3333, 0.1168], ["Ga", 0.3333, 0.6667, 0.1168], ["Ga", 0.3333, 0.1667, 0.1168], ["Ga", 0.5, 0.5, 0.1168], ["Ga", 0.6667, 0.8333, 0.1168], ["Ga", 0.5, 0.0, 0.1168], ["Ga", 0.6667, 0.3333, 0.1168], ["Ga", 0.8333, 0.6667, 0.1168], ["Ga", 0.8333, 0.1667, 0.1168], ["N", 0.1667, 0.6667, 0.1313], ["N", 0.3333, 1.0, 0.1313], ["N", 0.1667, 0.1667, 0.1313], ["N", 0.3333, 0.5, 0.1313], ["N", 0.5, 0.8333, 0.1313], ["N", 0.5, 0.3333, 0.1313], ["N", 0.6667, 0.6667, 0.1313], ["N", 0.8333, 1.0, 0.1313], ["N", 0.6667, 0.1667, 0.1313], ["N", 0.8333, 0.5, 0.1313], ["N", 0.0, 0.8333, 0.1313], ["N", 1.0, 0.3333, 0.1313], ["Ga", 0.1667, 0.6667, 0.1753], ["Ga", 0.3333, 1.0, 0.1753], ["Ga", 0.1667, 0.1667, 0.1753], ["Ga", 0.3333, 0.5, 0.1753], ["Ga", 0.5, 0.8333, 0.1753], ["Ga", 0.5, 0.3333, 0.1753], ["Ga", 0.6667, 0.6667, 0.1753], ["Ga", 0.8333, 1.0, 0.1753], ["Ga", 0.6667, 0.1667, 0.1753], ["Ga", 0.8333, 0.5, 0.1753], ["Ga", 0.0, 0.8333, 0.1753], ["Ga", 1.0, 0.3333, 0.1753], ["N", 0.0, 0.5, 0.1897], ["N", 0.1667, 0.8333, 0.1897], ["N", 0.0, 0.0, 0.1897], ["N", 0.1667, 0.3333, 0.1897], ["N", 0.3333, 0.6667, 0.1897], ["N", 0.3333, 0.1667, 0.1897], ["N", 0.5, 0.5, 0.1897], ["N", 0.6667, 0.8333, 0.1897], ["N", 0.5, 0.0, 0.1897], ["N", 0.6667, 0.3333, 0.1897], ["N", 0.8333, 0.6667, 0.1897], ["N", 0.8333, 0.1667, 0.1897], ["Ga", 0.0, 0.5, 0.2337], ["Ga", 0.1667, 0.8333, 0.2337], ["Ga", 0.0, 0.0, 0.2337], ["Ga", 0.1667, 0.3333, 0.2337], ["Ga", 0.3333, 0.6667, 0.2337], ["Ga", 0.3333, 0.1667, 0.2337], ["Ga", 0.5, 0.5, 0.2337], ["Ga", 0.6667, 0.8333, 0.2337], ["Ga", 0.5, 0.0, 0.2337], ["Ga", 0.6667, 0.3333, 0.2337], ["Ga", 0.8333, 0.6667, 0.2337], ["Ga", 0.8333, 0.1667, 0.2337], ["N", 0.1667, 0.6667, 0.2481], ["N", 0.3333, 1.0, 0.2481], ["N", 0.1667, 0.1667, 0.2481], ["N", 0.3333, 0.5, 0.2481], ["N", 0.5, 0.8333, 0.2481], ["N", 0.5, 0.3333, 0.2481], ["N", 0.6667, 0.6667, 0.2481], ["N", 0.8333, 1.0, 0.2481], ["N", 0.6667, 0.1667, 0.2481], ["N", 0.8333, 0.5, 0.2481], ["N", 0.0, 0.8333, 0.2481], ["N", 1.0, 0.3333, 0.2481], ["H", 0.3333, 1.0, 0.271], ["H", 0.1667, 0.1667, 0.271], ["H", 0.3333, 0.5, 0.271], ["H", 0.5, 0.8333, 0.271], ["H", 0.6667, 0.6667, 0.271], ["H", 0.6667, 0.1667, 0.271], ["H", 0.8333, 0.5, 0.271], ["H", 0.0, 0.8333, 0.271], ["H", 1.0, 0.3333, 0.271], ["O", 0.8185, 0.6618, 0.6746], ["N", 0.7267, 0.3893, 0.8419], ["Hf", 0.8783, 0.5577, 0.7526], ["O", 0.5785, 0.2782, 0.9035], ["Hf", 0.9491, 0.7832, 0.9302], ["O", 0.7186, 0.3923, 0.7281], ["O", 0.5371, 0.3591, 0.7873], ["Hf", 0.1451, 0.5987, 0.8173], ["O", 0.6685, 0.867, 0.675], ["O", 0.8403, 0.8773, 0.8002], ["Hf", 0.1814, 0.15, 0.9377], ["N", 0.54, 0.5394, 0.8534], ["O", 0.3163, 0.8217, 0.9079], ["O", 0.3164, 0.8182, 0.7221], ["Hf", 0.6699, 0.7138, 0.8796], ["O", 0.1906, 0.4526, 0.788], ["O", 0.9525, 0.5091, 0.79], ["O", 0.3354, 0.706, 0.8384], ["N", 0.0245, 0.4893, 0.9584], ["Hf", 0.2777, 0.0687, 0.8172], ["Hf", 0.0632, 0.3354, 0.749], ["O", 0.212, 0.1963, 0.8052], ["O", 0.1888, 0.5098, 0.9115], ["Zn", 0.4357, 0.6089, 0.8307], ["Hf", 0.747, 0.0819, 0.7562], ["O", 0.6256, 0.9348, 0.7903], ["Hf", 0.968, 0.8005, 0.8179], ["O", 0.5093, 0.5194, 0.9619], ["O", 0.4439, 0.4297, 0.9104], ["Hf", 0.2122, 0.138, 0.7055], ["O", 0.9877, 0.1449, 0.9153], ["O", 0.8002, 0.6425, 0.9591], ["O", 0.6703, 0.8542, 0.8525], ["N", 0.2897, 0.7464, 0.7831], ["Hf", 0.3681, 0.6262, 0.7657], ["O", 0.8333, 0.189, 0.9568], ["O", 0.1183, 0.7943, 0.9599], ["Hf", 0.3439, 0.477, 0.6971], ["O", 0.1253, 0.8932, 0.7889], ["N", 0.9913, 0.4764, 0.6742], ["Hf", 0.5262, 0.2216, 0.7593], ["O", 0.1334, 0.7814, 0.6736], ["O", 0.2528, 0.4046, 0.8481], ["N", 0.1042, 0.9544, 0.8477], ["Hf", 0.0122, 0.3393, 0.9295], ["O", 0.0978, 0.9532, 0.7244], ["Hf", 0.3563, 0.5205, 0.9343], ["N", 0.1906, 0.3336, 0.955], ["O", 0.7872, 0.9284, 0.7376], ["Hf", 0.7006, 0.7472, 0.7637], ["O", 0.5214, 0.7265, 0.7345], ["Hf", 0.0231, 0.0304, 0.8805], ["Zn", 0.9874, 0.8019, 0.6959], ["Hf", 0.7826, 0.9997, 0.8233], ["O", 0.6049, 0.0462, 0.8995], ["O", 0.0108, 0.4028, 0.8361], ["O", 0.5156, 0.5219, 0.6693], ["Hf", 0.6805, 0.2041, 0.9309], ["O", 0.6614, 0.8739, 0.9566], ["O", 0.0261, 0.6759, 0.9046], ["Hf", 0.5681, 0.1718, 0.8627], ["O", 0.6897, 0.1251, 0.8352], ["N", 0.855, 0.863, 0.9023], ["O", 0.6572, 0.3291, 0.6741], ["Hf", 0.6191, 0.4588, 0.9342], ["N", 0.4053, 0.0418, 0.7851], ["O", 0.9793, 0.4565, 0.7321], ["N", 0.5281, 0.6238, 0.791], ["O", 0.5173, 0.7045, 0.9086], ["Hf", 0.1593, 0.6628, 0.9357], ["O", 0.342, 0.1733, 0.9594], ["Hf", 0.6486, 0.501, 0.6989], ["O", 0.2192, 0.1979, 0.8934], ["Zn", 0.8339, 0.9815, 0.9356], ["O", 0.6025, 0.0376, 0.7244], ["O", 0.8099, 0.6728, 0.8488], ["O", 0.7074, 0.2342, 0.7739], ["O", 0.8529, 0.3429, 0.9053], ["O", 0.3497, 0.6904, 0.9576], ["Hf", 0.1015, 0.2791, 0.8189], ["O", 0.0483, 0.7094, 0.7337], ["Hf", 0.6376, 0.5062, 0.8174], ["O", 0.2343, 0.5258, 0.7295], ["Hf", 0.5034, 0.872, 0.9259], ["N", 0.0566, 0.6862, 0.8443], ["O", 0.3273, 0.1503, 0.6693], ["Hf", 0.3758, 0.353, 0.8682], ["N", 0.3791, 0.9804, 0.8486], ["Hf", 0.8374, 0.325, 0.6979], ["O", 0.1296, 0.9495, 0.9086], ["O", 0.0047, 0.9785, 0.959], ["Hf", 0.438, 0.8971, 0.8106], ["Hf", 0.8288, 0.3183, 0.8119], ["O", 0.9632, 0.1151, 0.847], ["O", 0.5261, 0.0241, 0.9567], ["Hf", 0.1969, 0.8547, 0.8737], ["Hf", 0.2416, 0.9123, 0.7497], ["O", 0.1854, 0.2718, 0.7309], ["O", 0.4718, 0.4344, 0.7219], ["N", 0.3343, 0.6555, 0.6772], ["N", 0.8958, 0.1963, 0.7237], ["Zn", 0.4707, 0.1259, 0.6912], ["O", 0.6623, 0.3379, 0.9606], ["N", 0.3684, 0.1171, 0.7283], ["O", 0.7535, 0.5813, 0.9027], ["N", 0.9215, 0.1975, 0.7892], ["Hf", 0.8722, 0.5443, 0.87], ["Hf", 0.4883, 0.8456, 0.7002], ["O", 0.7566, 0.6452, 0.7331], ["O", 0.8164, 0.1631, 0.6697], ["O", 0.8032, 0.6353, 0.7884], ["O", 0.4842, 0.983, 0.6701], ["Hf", 0.8429, 0.0233, 0.6953], ["Hf", 0.1435, 0.6321, 0.7011], ["O", 0.0017, 0.0154, 0.675], ["O", 0.4339, 0.2372, 0.8449], ["O", 0.2076, 0.3219, 0.6723]]}, "definitions": "The barrier for holes is the channel's valence edge less the insulator's, and that for electrons is the insulator's conduction edge less the channel's. By our own rule, the glass's valence edge passes over one filled level for every 20 anions, which in oxides usually puts it 0.2 to 0.7 eV under the highest, and with nitrogen can put it further. Its conduction edge passes over up to as many empty levels that are spread over fewer than ten atoms.", "run_times": ["r²SCAN and HSE06 on the channel's crystal (4 atoms): 11 s on 16 vCPUs (Intel Xeon).", "melt, quench and vibrations of the glass with PET-MAD, 6 runs (109 atoms): 1,835 to 1,954 s each on 4 vCPUs (AMD EPYC).", "r²SCAN relaxation of the glass in the DFT code, 6 runs (109 atoms): 480 to 856 s each on 16 vCPUs (Intel Xeon).", "levels of the glass in the DFT code, once with HSE06 and twice with dielectric-dependent PBE0, 6 runs (109 atoms): 718 to 1,868 s each on 16 vCPUs (Intel Xeon).", "melt and quench of the insulator on the channel with PET-MAD, 10 runs (285 atoms): 658 to 2,030 s each on 16 vCPUs (AMD EPYC, Intel Xeon).", "r²SCAN relaxation of the stack in the DFT code, 10 runs (375 atoms): 601 to 1,968 s each on 16 vCPUs (Intel Xeon)."]}